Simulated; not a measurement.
{"formula": "CdCr2S4", "space_group": "Fd-3m", "property": "the electronic and static permittivities, Born charges and optical vibrations at Γ", "method": {"name": "the dielectric response, starting from the crystal as relaxed in r²SCAN+rVV10", "program": "our DFT code", "run_in": "PBEsol+U", "as_run": ["Perturbation theory here doesn't take r²SCAN+rVV10 with spin, so the crystal was relaxed again in PBEsol+U, with a U of 2.8 eV on Cr. Its cell is then 0.5% smaller, and its gap on the k-mesh is 1.04 eV."], "in_general": "Perturbation theory gives the electronic permittivity and Born charges, without dispersion corrections. Where it can't take the ground state's functional, the crystal is relaxed in another. Harmonic vibrations give the ions' part. Against measurements, r²SCAN's electronic permittivity was typically 5% off (HSE06's 2%), at worst 31% high or 66% low, and the top frequency 3%. Across 120 crystals, r²SCAN's static permittivity was typically 4% off below 20, and 21% above. Our DFT code gives the electrons' response and force constants. A repeat uses VASP. Our own scripts take slopes where VASP gives only forces or Berry phases, impose symmetry and sum rules, find the modes, and apply Gonze and Lee's formulas.", "caveats": ["In our tests on other crystals, without a U, PBEsol's electronic permittivity was typically 10% above measurement, and more at narrow gaps."]}, "notes": ["Our DFT code calculated the response to a field and the vibrations at Γ by perturbation theory in PBEsol+U, for the relaxed crystal, in its magnetic order."], "values": {"electronic_permittivity": 9.35, "static_permittivity": 11.6, "refractive_index": 3.058, "birefringence": 0, "lowest_optical_vibration_at_Γ_in_cm⁻¹": 95, "highest_vibration_at_Γ_without_the_longitudinal_shift_in_cm⁻¹": 374, "highest_vibration_at_Γ_with_the_longitudinal_shift_in_cm⁻¹": 380}, "structure": {"origin_choice": 2, "cell": {"a": 10.245}, "sites": [["Cd", "8a", 0.125, 0.125, 0.125], ["Cr", "16d", 0.5, 0.5, 0.5], ["S", "32e", 0.265, 0.265, 0.265]], "relaxed_in": "r²SCAN+rVV10", "starting_structure": "a measured one from the Crystallography Open Database"}, "notes_on_the_results": {"notes": ["Perturbation theory here doesn't take r²SCAN+rVV10 with spin, so the crystal was relaxed again in PBEsol+U, with a U of 2.8 eV on Cr. Its cell is then 0.5% smaller, and its gap on the k-mesh is 1.04 eV. In our tests on other crystals, without a U, PBEsol's electronic permittivity was typically 10% above measurement, and more at narrow gaps.", "Electronic permittivity ε∞, with the ions held: 9.35. Well below the gap and above the vibrations, the mean gives a refractive index of 3.058.", "Born charges in e, as means over directions: Cd +2.18, Cr +1.90 (principal values +1.17, +1.17 and +3.38), S −1.50.", "Static permittivity, with the ions free and the cell held: 11.6. Of the 2.29 that the ions add to the mean, 1.20 comes from the vibration at 335 cm⁻¹ (kinetic energy 54% Cr and 46% S), 0.67 from that at 101 cm⁻¹ (52% Cd, 25% S and 23% Cr) and 0.25 from that at 371 cm⁻¹ (64% S and 35% Cr). The polar vibrations' mean frequency, weighted by what each adds and taken over inverse squares, is 168 cm⁻¹.", "Optical vibrations at Γ, without the longitudinal shift, in cm⁻¹: 95 (×3), 101* (×3), 123 (×3), 201 (×2), 234 (×3), 239* (×3), 251 (×2), 268 (×3), 301, 305 (×2), 312 (×3), 333 (×3), 335* (×3), 371* (×3), 374, 374. Those marked * are infrared-active. The lowest one's kinetic energy is 92% Cd, and the highest one's 100% S. With the field that a long polar wave brings, the highest frequency in any direction is 380 cm⁻¹, and that vibration's kinetic energy is 62% S and 36% Cr."]}, "run_times": {"this_calculation": ["Our DFT code, PBEsol+U single point, 2 runs (14 atoms, spin-polarised): 8 s (4×4×4 k-mesh) and 27 s (5×5×5 k-mesh) on 4 vCPUs.", "Our DFT code, PBEsol+U relaxation (14 atoms, 4×4×4 k-mesh, spin-polarised, 4 steps): 22 s on 4 vCPUs (AMD EPYC).", "Our DFT code, PBEsol+U single point with band energies, 3 runs (14 atoms, 5×5×5 k-mesh, spin-polarised): from 25 s (bands at 11 k-points) to 37 s (bands at 21 k-points) on 4 vCPUs (Intel Xeon), summing to 87 s.", "Our DFT code, PBEsol+U DFPT Γ-point phonons, permittivity and Born charges with their ground state (14 atoms, 5×5×5 k-mesh, 8×8×8 k-mesh for the field's response in a reduced basis, spin-polarised): 3.4 min on 16 vCPUs (AMD EPYC).", "Together these used 63 vCPU-minutes."]}}